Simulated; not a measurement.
{"material": "amorphous Sb₂₅Ge₁₉Se₅₆", "family": "infrared chalcogenide glasses", "design": {"base": "Se", "second": "Sb", "second_percent": 25, "third": "Ge", "third_percent": 19, "fourth": null, "fourth_percent": 0}, "nominal_atomic_percent": {"Ge": 19.0, "Sb": 25.0, "Se": 56.0}, "method": "One cell of this glass, which learned potentials quenched from the melt and DFT then relaxed. One cell's values scatter about the glass's. The melts were cooled under a load, which was chosen to bring six trial glasses near their measured densities. So fast a quench leaves more disorder than a real glass has, and the composition may really crystallise or unmix. VASP then calculated the cells in r²SCAN+rVV10 at one k-point, without spin. A cell counts as relaxed if no force is over 0.15 eV/Å. A learned potential proposes how the ions follow a strain or a field, and directions in which it slides are pinned. That can leave one cell's modulus a fifth too high. The moduli are Voigt's averages, an upper bound. Neighbours are counted within 0.4 Å of the sum of their covalent radii but not across four-membered rings, and their means are over the atoms. The mean bond length averages each kind of bond's median. The formation energy is from the elements' crystals and molecules, whose runs had their own cutoff and k-meshes, with no correction. The electrons' responses are plain r²SCAN's. The spectrum is of independent electrons on a finer mesh, with the empty bands raised by HSE06's shift. Tauc's line is fitted where α is 100,000 to 400,000 per cm. The index is at 1550 nm, from that spectrum alone. The index leaves out the defects' absorption, below the Tauc gap or under 0.25 eV in r²SCAN. A nearly gapless cell's index can be a fifth from the others'.", "check_against_measurements": {"summary": "Against measurements on chalcogenide films and glasses, this method's mean error, and its root-mean-square error in a change, were: density 3% low and 4% (32 cases, and 1 with no value); Young's modulus 14% low and 20% (32 cases); index 7% high and 11% (18 cases); dielectric constant κ 4% high and 24% (8 cases, and 2 with no value); Tauc gap 22% low and 29% (27 cases). Over amorphous materials of all sorts, they were 1% high and 2% for 50 bond lengths, and 1% high and 13% for 53 coordination numbers. Between like materials the Tauc gap did no better than predicting no change. There were too few cases to judge dielectric constant κ. No formation energy or thermal conductivity was compared.", "properties": {"density": {"bar": "met", "least_change_taken_as_resolved": "10%"}, "Young's modulus": {"bar": "missed, with an error in a change of 20%, against a bar of 13% and 44% for predicting no change", "least_change_taken_as_resolved": "22%"}, "refractive index": {"bar": "missed, with an error in a change of 11%, against a bar of 3.5% and 22% for predicting no change", "least_change_taken_as_resolved": "13%"}, "mean bond length": {"bar": "missed, with an error in a change of 2.7% among films, against a bar of 2% and 22% for predicting no change", "least_change_taken_as_resolved": "4%"}, "mean coordination number": {"bar": "missed, with an error in a change of 13% (15% among films), against a bar of 10% and 69% for predicting no change", "least_change_taken_as_resolved": "17%"}}, "failed": {"Tauc gap, between like materials": "an error in a change of 29%, against a bar of 9% and 24% for predicting no change"}}, "atoms_in_the_cell": {"Ge": 19, "Sb": 24, "Se": 55}, "density_g_per_cm3": 4.884, "youngs_modulus_gpa": 19.708, "mean_coordination": 2.592, "mean_bond_length_angstrom": 2.543, "formation_energy_ev_per_atom": -0.148, "bulk_modulus_gpa": 13.939, "shear_modulus_gpa": 7.794, "failures": [], "structure_from_the_learned_potential": {"cubic_cell_side_angstrom": 14.193, "positions_angstrom": {"Ge": [[11.963, 13.366, 9.958], [0.911, 8.625, 11.907], [11.756, 2.858, 0.285], [0.952, 10.62, 1.121], [10.964, 1.177, 11.956], [13.692, 0.061, 5.933], [3.612, 6.322, 10.921], [6.038, 7.386, 2.996], [5.142, 11.698, 7.819], [1.001, 12.07, 12.13], [3.308, 13.966, 14.066], [9.174, 1.512, 2.231], [6.132, 0.371, 1.11], [2.058, 12.491, 4.116], [11.945, 5.884, 6.206], [9.572, 12.164, 7.519], [3.512, 9.79, 5.881], [0.457, 5.404, 11.366], [6.768, 7.127, 13.937]], "Sb": [[6.966, 8.024, 10.656], [3.537, 9.612, 9.879], [3.241, 5.682, 5.921], [5.311, 1.262, 7.782], [14.158, 4.703, 3.757], [1.391, 2.661, 8.576], [7.857, 4.596, 10.66], [12.267, 12.199, 3.265], [12.636, 6.269, 0.5], [0.185, 8.211, 3.58], [10.357, 8.865, 6.935], [9.784, 3.107, 7.67], [5.695, 10.284, 1.023], [8.567, 9.875, 9.096], [0.784, 1.999, 3.12], [9.867, 13.423, 0.91], [8.383, 12.391, 11.324], [6.996, 3.51, 4.466], [10.29, 0.61, 6.288], [0.409, 0.434, 11.553], [11.116, 9.729, 10.433], [9.342, 9.06, 3.309], [3.442, 3.069, 2.48], [4.34, 2.595, 11.271]], "Se": [[2.167, 7.967, 6.629], [8.632, 7.703, 5.414], [3.974, 0.139, 2.184], [7.097, 3.267, 7.133], [13.596, 10.868, 13.357], [10.282, 4.326, 5.476], [3.627, 3.981, 9.099], [6.825, 6.166, 8.848], [1.269, 6.969, 9.785], [7.15, 2.51, 1.34], [10.688, 3.36, 2.333], [5.02, 11.715, 10.195], [13.847, 3.937, 0.405], [5.639, 6.404, 5.212], [11.945, 11.317, 8.456], [12.714, 6.624, 12.134], [0.688, 7.339, 1.091], [5.752, 9.624, 6.84], [6.367, 1.335, 10.102], [2.466, 5.624, 3.425], [6.581, 13.331, 6.869], [1.727, 1.431, 13.594], [0.696, 12.918, 2.017], [6.674, 9.726, 3.431], [5.861, 4.457, 12.331], [7.841, 6.304, 1.967], [2.358, 5.111, 12.726], [13.783, 3.459, 10.341], [2.228, 0.41, 9.682], [1.066, 10.63, 10.178], [8.735, 0.384, 12.933], [10.525, 3.533, 12.604], [5.435, 0.201, 13.05], [4.589, 2.546, 4.776], [7.688, 9.507, 13.849], [9.941, 11.338, 4.481], [3.574, 8.72, 12.307], [11.322, 6.819, 8.276], [1.562, 1.149, 5.506], [9.492, 13.9, 9.425], [8.239, 1.041, 4.412], [10.621, 11.558, 12.264], [12.149, 1.055, 4.411], [8.932, 6.717, 11.813], [12.258, 0.556, 14.128], [2.845, 11.751, 7.106], [3.026, 11.704, 13.42], [12.713, 0.779, 8.031], [12.764, 9.842, 2.235], [14.056, 4.777, 6.375], [3.019, 10.131, 3.576], [11.935, 7.512, 4.425], [4.492, 7.752, 1.226], [7.367, 12.72, 1.872], [13.863, 11.88, 5.466]]}}, "structure_relaxed_by_dft": {"cubic_cell_side_angstrom": 14.325, "positions_angstrom": {"Ge": [[12.141, 13.65, 9.828], [0.955, 8.649, 11.979], [11.805, 2.874, 0.341], [0.575, 10.812, 1.156], [10.96, 1.298, 12.017], [14.19, 0.305, 5.947], [3.646, 6.179, 11.063], [5.918, 7.468, 2.999], [5.324, 11.656, 7.924], [0.947, 12.147, 12.301], [3.379, 13.962, 14.28], [9.306, 1.29, 2.24], [6.301, 0.086, 1.063], [1.957, 12.701, 4.119], [12.321, 5.886, 6.226], [9.464, 12.626, 7.469], [3.432, 9.969, 5.971], [0.39, 5.424, 11.513], [6.701, 7.166, 14.027]], "Sb": [[7.099, 8.117, 10.56], [3.583, 9.636, 9.986], [3.186, 5.926, 5.967], [4.928, 0.816, 7.819], [14.15, 3.907, 3.888], [1.216, 2.663, 8.75], [7.785, 4.59, 10.757], [12.054, 12.524, 3.347], [12.717, 6.287, 0.63], [14.181, 8.628, 3.61], [10.48, 8.996, 6.772], [10.339, 2.863, 7.577], [5.759, 10.411, 0.993], [8.574, 9.956, 8.823], [1.8, 1.922, 3.312], [10.242, 13.383, 0.994], [8.357, 13.024, 11.248], [7.359, 3.438, 4.943], [10.513, 0.407, 5.971], [0.431, 0.413, 11.81], [11.048, 10.11, 10.296], [9.216, 9.183, 3.231], [4.016, 3.725, 2.914], [4.264, 2.495, 11.316]], "Se": [[1.988, 8.174, 6.643], [8.79, 7.676, 5.323], [4.194, 14.173, 2.192], [7.75, 3.041, 7.438], [13.492, 11.134, 13.438], [10.701, 4.32, 5.484], [3.499, 3.986, 9.262], [6.962, 6.143, 8.849], [1.161, 7.025, 9.929], [7.261, 2.219, 1.395], [10.663, 3.239, 2.379], [5.153, 11.651, 10.333], [13.921, 3.951, 0.569], [5.612, 6.632, 5.226], [11.976, 11.633, 8.323], [12.834, 6.645, 12.393], [0.539, 7.537, 1.284], [5.671, 9.51, 6.882], [6.248, 1.415, 10.003], [2.435, 5.769, 3.49], [6.7, 13.377, 7.045], [1.795, 1.32, 13.86], [0.373, 13.064, 2.107], [6.594, 9.789, 3.455], [5.694, 4.522, 12.36], [7.719, 6.381, 1.972], [2.269, 5.106, 12.889], [13.732, 3.513, 10.528], [2.227, 0.447, 9.912], [1.122, 10.734, 10.318], [8.677, 0.765, 12.756], [10.621, 3.657, 12.818], [5.469, 14.287, 13.15], [4.922, 2.669, 5.345], [7.69, 9.503, 13.925], [9.791, 11.345, 4.539], [3.551, 8.716, 12.385], [11.589, 6.992, 8.167], [2.067, 1.271, 5.877], [9.64, 14.309, 9.343], [8.385, 0.869, 4.462], [10.524, 11.883, 12.131], [12.922, 1.482, 4.269], [8.798, 6.72, 12.013], [12.311, 0.597, 14.221], [3.069, 12.015, 7.224], [2.876, 11.725, 13.672], [13.081, 0.942, 8.009], [12.486, 10.105, 2.206], [0.056, 4.697, 6.461], [2.883, 10.325, 3.68], [12.105, 7.119, 4.164], [4.401, 7.943, 1.252], [7.597, 12.639, 1.878], [14.315, 12.281, 5.768]]}}, "run_times": ["melt and quench on a learned NEP in LAMMPS, and an anneal on PET-MAD-S 1.6, 6 runs (98 to 102 atoms): 1,526 to 1,985 s each on 4 vCPUs (AMD EPYC).", "r²SCAN+rVV10 relaxation in VASP, 6 runs (98 to 102 atoms): 960 to 4,213 s each on 16 vCPUs (AMD EPYC).", "r²SCAN response to a field in VASP, 4 runs (98 to 102 atoms): 1,042 to 2,010 s each on 16 vCPUs (AMD EPYC, Intel Xeon).", "r²SCAN+rVV10 force constants in VASP, 4 runs (98 to 102 atoms): 493 to 712 s each on 16 vCPUs (AMD EPYC).", "r²SCAN+rVV10 elastic constants in VASP, 6 runs (98 to 102 atoms): 672 to 1,498 s each on 16 vCPUs (AMD EPYC).", "HSE06 levels in VASP, 4 runs (98 to 102 atoms): 156 to 237 s each on 16 vCPUs (AMD EPYC, Intel Xeon).", "r²SCAN optical spectrum in VASP, 4 runs (98 to 102 atoms): 512 to 948 s each on 16 vCPUs (AMD EPYC)."]}